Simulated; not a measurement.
{"formula": "CaAg2Te2", "space_group": "P-3m1", "property": "Seebeck coefficient against doping and temperature", "of": {"carriers": "electrons"}, "method": {"name": "Boltzmann equation at a constant relaxation time, on r²SCAN's bands with spin–orbit coupling and without rVV10", "program": "The DFT code and BoltzTraP2 26.3.1", "known_error": "In our only tests with gaps over 1 eV in r²SCAN, on three oxides and TiCoSb, whose gaps reach 2.2 eV, it fell short of all 14 measured coefficients, typically by a third."}, "notes": ["BoltzTraP2 interpolated the bands from 86 k-points that symmetry leaves distinct, and misses further points near the edges by about 1 meV.", "Each mass is that of one parabolic band with as many electrons and the same conductivity or Seebeck coefficient.", "The values without an axis are for grains of all orientations side by side.", "While one sign of carrier conducts, the coefficient depends on how the relaxation time changes with energy, and not on its length. The second set of values has scattering in proportion to the density of states, which in doped crystals missed measurements by more, nearly always falling short, and sometimes had the wrong sign.", "Doping only moves the Fermi level in the static crystal's bands, which is crude at 10²¹ per cm³. Phonon drag and polarons are left out, and whether the crystal can be so doped or so heated isn't calculated.", "The remaining notes are on the crystal's structure and ground state.", "r²SCAN+rVV10 puts Cu's and Ag's filled d levels too high, so such a compound's gap is typically 0.6 to 1.1 eV too narrow, and can close.", "With spin–orbit coupling a gap in r²SCAN+rVV10 is usually too narrow, so it needn't be nearer the real one than the gap without."], "caution": "Some of these results are doubtful; see the notes after them.", "structure": {"cell": {"a": 4.551, "c": 7.538}, "sites": [["Ag", "2d", "1/3", "2/3", 0.392], ["Ca", "1a", 0, 0, 0], ["Te", "2d", "1/3", "2/3", 0.7676]], "relaxed_in": "r²SCAN+rVV10", "starting_structure": "a calculated one from the Alexandria database"}, "values": {"net_doping_per_cm3": [1e+18, 1e+19, 1e+20, 1e+21], "seebeck_coefficient_microvolt_per_K": {"300 K": [-260, -100, -30, null], "600 K": [-354, -172, -60, null], "900 K": [-416, -228, -98, null]}, "seebeck_coefficient_with_scattering_by_density_of_states_microvolt_per_K": {"300 K": [-206, -59, 0, null], "600 K": [-292, -114, -5, null], "900 K": [-345, -157, -18, null]}, "seebeck_coefficient_by_axis_microvolt_per_K": {"a": {"300 K": [-257, -96, -24, null], "600 K": [-348, -166, -51, null], "900 K": [-407, -219, -91, null]}, "c": {"300 K": [-263, -103, -34, null], "600 K": [-361, -180, -68, null], "900 K": [-426, -238, -104, null]}}, "conductivity_over_relaxation_time_1e18_per_ohm_m_s": {"300 K": [0.17, 1.5, 10, null], "600 K": [0.15, 1.4, 9.8, null], "900 K": [0.13, 1.3, 9.1, null]}, "conductivity_over_relaxation_time_by_axis_1e18_per_ohm_m_s": {"a": {"300 K": [0.14, 1.3, 7.2, null], "600 K": [0.12, 1.1, 6.9, null], "900 K": [0.11, 0.99, 6.4, null]}, "c": {"300 K": [0.22, 2.1, 16, null], "600 K": [0.21, 2.0, 16, null], "900 K": [0.19, 1.8, 15, null]}}, "undoped_seebeck_coefficient_microvolt_per_K": {"900 K": -390}, "undoped_seebeck_coefficient_with_scattering_by_density_of_states_microvolt_per_K": {"900 K": -690}, "undoped_seebeck_coefficient_by_axis_microvolt_per_K": {"a": {"900 K": -328}, "c": {"900 K": -465}}, "undoped_conductivity_over_relaxation_time_1e18_per_ohm_m_s": {"900 K": 0.0013}, "undoped_conductivity_over_relaxation_time_by_axis_1e18_per_ohm_m_s": {"a": {"900 K": 0.0011}, "c": {"900 K": 0.0017}}, "undoped_carriers_of_each_sign_per_cm3": {"900 K": 7300000000000000.0}, "fermi_level_above_the_conduction_band_bottom_eV": {"300 K": [-0.01, 0.09, 0.36, null], "600 K": [-0.08, 0.07, 0.35, null], "900 K": [-0.18, 0.02, 0.32, null]}, "conductivity_mass_in_electron_masses": {"300 K": [0.17, 0.18, 0.28, null], "600 K": [0.19, 0.2, 0.29, null], "900 K": [0.21, 0.22, 0.31, null]}, "seebeck_mass_in_electron_masses": {"300 K": [0.16, 0.17, 0.21, null], "600 K": [0.17, 0.17, 0.22, null], "900 K": [0.18, 0.19, 0.25, null]}, "highest_power_factor_over_relaxation_time_1e10_W_per_m_K2_s": {"300 K": 1.6, "600 K": 4.4, "900 K": 13}, "doping_at_that_power_factor_per_cm3": {"300 K": 5e+18, "600 K": 2e+19, "900 K": 3e+20}, "seebeck_coefficient_at_that_power_factor_microvolt_per_K": {"300 K": -135, "600 K": -135, "900 K": -86}, "with_a_coefficient_of_at_least_100_microvolt_per_K": {"highest_power_factor_over_relaxation_time_1e10_W_per_m_K2_s": {"900 K": 8.6}, "doping_at_that_power_factor_per_cm3": {"900 K": 9e+19}, "seebeck_coefficient_at_that_power_factor_microvolt_per_K": {"900 K": -100}}, "gap_of_these_bands_eV": 1.27}, "ground_state": {"method": "r²SCAN+rVV10", "program": "dft", "energy_above_hull_meV_per_atom": 23, "magnetic_order": "none"}, "notes_on_the_results": {"notes": ["The bands have a gap of 1.27 eV, against a gap of 1.50 eV without spin–orbit coupling.", "Within 0.3 eV of their bottom, the conduction bands have minima at Γ (one valley).", "The undoped values hang on the gap, and the coefficient above all on the assumption that electrons and holes have the same relaxation time. At 900 K they hold only for a perfect crystal, since a real one's defects can outnumber so few carriers. At 300 and 600 K the gap is too wide for the sums to give them.", "A null Seebeck coefficient at one doping is where the Fermi level would lie over 0.5 eV beyond the gap, which wasn't calculated.", "The highest power factor is sought among the dopings of 10¹⁷ to 10²¹ per cm³ that give the coefficient the carriers' own sign, and leave the Fermi level within 0.5 eV of the gap. At 900 K it is still rising at one of those limits. At 900 K its coefficient is under 100 μV/K in size, so the carriers' own conduction of heat would leave a poor thermoelectric."]}, "run_times": {"this_property": ["r²SCAN single point, 2 runs (5 atoms): 5 s (75 k-points) and 7 s (320 k-points) on 4 vCPUs (AMD EPYC).", "r²SCAN single point with band energies, 2 runs (5 atoms, 75 k-points): 6 s (bands at 7 k-points) and 9 s (bands at 68 k-points) on 4 vCPUs (AMD EPYC).", "r²SCAN+SOC single point with band energies, 3 runs (5 atoms, 75 k-points): from 9 s (bands at 4 k-points) to 16 s (bands at 40 k-points) on 4 vCPUs (AMD EPYC), summing to 36 s.", "r²SCAN+SOC single point with band energies (5 atoms, 75 k-points, bands at 51 k-points): 9 s on 16 vCPUs (AMD EPYC).", "BoltzTraP2, band interpolation and Boltzmann transport (5 atoms, 6 bands, 86 irreducible k-points): 11 s on 4 vCPUs (Intel Xeon).", "BoltzTraP2, band interpolation and search for valleys (5 atoms, 6 bands, 86 irreducible k-points): 8 s on 4 vCPUs (Intel Xeon).", "Together these used 7.9 vCPU-minutes."]}}